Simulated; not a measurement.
{"formula": "Ca2MgRh4Ge3", "space_group": "P-4m2", "property": "surface energy and work function", "of": {"face": "(1 0 1)", "terminations": ["half a plane of Ca, with RhGe at 0.94 Å beneath it as cut", "half a plane of Ca, with MgRh at 0.94 Å beneath it as cut"]}, "method": {"name": "r²SCAN on a slab", "program": "dft", "known_error": "In our r²SCAN tests, work functions were 0.2 eV too low on average and up to 0.7 (37 faces of 16 crystals), and five elements' mean surface energies within 21% of measurement; compounds' are untested."}, "notes": ["The surface stress is rough: in our test on one face of a metal, it went from 0.8 to 1.9 N/m with the mesh and the thickness.", "The cut leaves half of one plane on each side, and a face that ends in a whole plane can have very different values.", "The slab's two sides differ, so its energy and stress are their means, and any pair of numbers is in the order of the terminations.", "The slab is bare and stoichiometric. A learned potential (PET-OMat) chose its cut and starting positions, from which r²SCAN relaxed it, with its middle held. A reconstruction may have been missed, and no other thickness was tried."], "structure": {"cell": {"a": 4.152, "c": 10.452}, "sites": [["Ca", "2g", 0, 0.5, 0.2555], ["Mg", "1a", 0, 0, 0], ["Rh", "1c", 0.5, 0.5, 0.5], ["Rh", "1d", 0, 0, 0.5], ["Rh", "2g", 0, 0.5, 0.8581], ["Ge", "1b", 0.5, 0.5, 0], ["Ge", "2g", 0, 0.5, 0.6245]], "relaxed_in": "r²SCAN", "starting_structure": "a calculated one from the Alexandria database", "slab": {"atoms": 30, "thickness_A": 11.6, "surface_cell": {"a": 4.15, "b": 11.25, "gamma": 90.0}}}, "values": {"mean_surface_energy_J_per_m2": 1.32, "work_function_eV": [3.38, 3.05], "mean_tensile_surface_stress_averaged_over_directions_N_per_m": 1.2, "outer_atoms_move_out_from_slab_middle_A": [{"Ca": -0.22}, {"Ca": -0.3}]}, "ground_state": {"method": "r²SCAN", "program": "dft", "energy_above_hull_meV_per_atom": 16, "magnetic_order": "none"}, "notes_on_the_results": {"notes": ["The cut breaks 15.0 Ca–Ge (3.19 to 3.38 Å), 12.9 Ca–Rh (3.17 to 3.29 Å), 6.4 Ca–Mg (3.38 Å), 6.4 Rh–Ge (2.45 to 2.55 Å), 4.3 Mg–Ge (2.94 Å), 4.3 Rh–Rh (2.94 Å) and 2.1 Mg–Rh (2.55 Å) bonds per nm², for the two new faces together.", "Another cut of this face gives 1.3 J/m², as the mean of its two sides."]}, "run_times": {"this_property": ["The learned potential PET-OMat, first guess at the structure, which DFT may not use (10 atoms): 7 s on 4 vCPUs (AMD EPYC).", "The learned potential PET-OMat, screening and relaxations of candidate slabs, 3 runs (at most 112 atoms): from 28 s (1 face) to 6.4 min (13 faces) on 16 vCPUs (AMD EPYC), summing to 8.0 min.", "r²SCAN relaxation in a fixed cell, 5 runs (cell with vacuum): from 8 s (10 atoms, 81 k-points, 4 steps) to 3.7 min (30 atoms, 36 k-points, 5 steps) on 16 vCPUs, summing to 8.0 min.", "r²SCAN single point (10 atoms, 196 k-points, cell with vacuum): 72 s on 4 vCPUs (Intel Xeon).", "r²SCAN single point, 8 runs: from 10 s (10 atoms, 1,372 k-points) to 2.0 min (30 atoms, 84 k-points, cell with vacuum) on 16 vCPUs, summing to 9.4 min.", "Together these used 6.9 vCPU-hours.", "These runs were for 5 cuts of its faces together."]}}